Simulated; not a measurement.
{"formula": "Ba2Sr2Ga3", "space_group": "C2/m", "property": "relaxed structure and formation energy", "method": {"name": "r²SCAN", "program": "dft", "known_error": "On alloys and other crystals with few anions or none in our tests, it missed measured formation enthalpies by 0.05 eV per atom and volumes by 1.5% on average. Its competing phases and elements may have used any of our builds. Put on one zero, their energies agreed within 0.13 meV per atom in nine of ten, but about one magnetic run in fifty ended in another state."}, "notes": ["A learned potential took the relaxation's first steps, and DFT finished it. No distortion of lower symmetry was looked for, except any that an order of spins or orbitals brings, so the crystal may be unstable against one.", "The hull is built from a list of measured and predicted phases of these elements, in the same method. Most of those were relaxed by a learned potential and then loosely by DFT, which in a few left the potential's cell as it was.", "The states at the Fermi level are averaged over about 0.1 eV.", "A label such as Ga1 counts that element's sites, in the structure's order.", "The formation energy is relative to bcc Ba, fcc Sr (ferromagnetic in r²SCAN, unlike the real metal; the moments lower that metal by about 8 meV per Sr atom) and α-Ga.", "Our list of phases has no other structure of this formula, so none was compared."], "structure": {"cell": {"a": 15.562, "b": 4.106, "c": 8.685, "beta": 112.43}, "sites": [["Ba", "4i", 0.3251, 0, 0.7264], ["Sr", "4i", 0.4154, 0, 0.2203], ["Ga", "2a", 0, 0, 0], ["Ga", "4i", 0.0776, 0, 0.4757]], "relaxed_in": "r²SCAN", "before_relaxation": {"source": "a calculated one from the Alexandria database", "space_group": "C2/m", "cell": {"a": 15.675, "b": 4.094, "c": 8.763, "beta": 112.73}, "sites": [["Ba", "4i", 0.3244, 0, 0.728], ["Sr", "4i", 0.4141, 0, 0.2188], ["Ga", "2a", 0, 0, 0], ["Ga", "4i", 0.0787, 0, 0.4745]]}}, "values": {"formation_energy_eV_per_atom": -0.343, "energy_above_hull_meV_per_atom": 96, "cohesive_energy_eV_per_atom": 2.65, "band_gap_eV": 0.0, "states_at_fermi_level_per_eV_per_atom": 0.69, "unenhanced_sommerfeld_coefficient_mJ_per_K2_per_mol_of_atoms": 1.62, "density_g_per_cm3": 4.27, "volume_Å3_per_atom": 36.64, "magnetic_order": "none", "dimensions_of_bonding": 3, "is_polar": false, "nearest_neighbours_Å": {"Ga–Ga": 2.61, "Sr–Ga": 3.31, "Ba–Ga": 3.41}, "neighbours": {"Ba": "5 Ga (2 at 3.41, 2 at 3.51 and 1 at 3.63 Å), 2 Sr at 3.88 and 3.97 Å and 4 Ba (2 at 4.11 and 2 at 4.26 Å)", "Sr": "6 Ga (2 at 3.31, 2 at 3.35 and 2 at 3.40 Å), 2 Ba at 3.88 and 3.97 Å and 2 Sr at 4.11 Å", "Ga1": "4 Sr at 3.40 Å and 4 Ba at 3.51 Å", "Ga2": "1 Ga at 2.61 Å, 4 Sr (2 at 3.31 and 2 at 3.35 Å) and 3 Ba (2 at 3.41 and 1 at 3.63 Å)"}, "lowest_mixture_of_other_formulas": [{"formula": "Sr8Ga7", "space_group": "P2_13", "share_of_atoms": 0.515, "formation_energy_eV_per_atom": -0.481, "structure_is_from": "the Materials Project"}, {"formula": "Ba8Ga7", "space_group": "P2_13", "share_of_atoms": 0.403, "formation_energy_eV_per_atom": -0.468, "structure_is_from": "the Materials Project"}, {"formula": "Ba13Sr2", "space_group": "P-1", "share_of_atoms": 0.082, "formation_energy_eV_per_atom": -0.022, "structure_is_from": "Alexandria"}], "energy_above_that_mixture_meV_per_atom": 96}, "notes_on_the_results": {"notes": ["The relaxation ended with a net 0.17 μB in its cell of 7 atoms, which counts as only a trace, so the final run had no spin."]}, "run_times": {"relaxation_and_ground_state": ["The learned potential PET-MAD, first guess at the structure, which DFT may not use (7 atoms): 13 s on 4 vCPUs (Intel Xeon).", "r²SCAN single point, 3 runs (7 atoms): from 8 s (144 k-points, light settings) to 16 s (144 k-points, spin-polarised, light settings) on 4 vCPUs (AMD EPYC), summing to 40 s.", "r²SCAN relaxation, 2 runs (7 atoms): 28 s (441 k-points, 6 steps) and 51 s (144 k-points, spin-polarised, 7 steps) on 16 vCPUs (Intel Xeon).", "r²SCAN single point with band energies (7 atoms, 200 k-points, bands at 239 k-points): 11 s on 16 vCPUs (AMD EPYC).", "Together these used 28 vCPU-minutes."]}}